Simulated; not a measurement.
{"formula": "Ca3Y4S8", "space_group": "C2/m", "property": "orbital make-up of the electronic states", "method": {"name": "r²SCAN, with Löwdin's projections of the states", "program": "our DFT code", "known_error": "In our tests on 61 crystals, our DFT code and VASP agreed within 0.05 eV on a centre and 1 point on a share nine times in ten, but another choice of orbitals often changes a share by 10 to 60% of itself, and typically moves a centre by 0.1 eV, or by 0.3 for an early metal's d and 0.7 for a metal's p."}, "notes": ["Our DFT code projects the states on free atoms' orbitals, made orthogonal by Löwdin's method, and our own script averages over energy, so counts and shares are approximate.", "A shell's centre is the mean energy of the middle 80% of its filled states, over all its element's atoms, and its marks are the means around their 10% and 90% points. Its count includes its share of the bonds, so a formally empty shell has one too.", "Energies are from the Fermi level, and states are counted down to −17 eV. A shell may have gaps between its marks, so its centre is a mean and needn't be a level. Weight in a distant band can pull a mark far out, and the centre too.", "Densities of states are of both spins, and are converged to about 5%, except beside narrow peaks and in dips. Those at the Fermi level are averaged over about 0.1 eV, so beside a steep edge they take in its tail.", "The rest of the states lies in shells that aren't named, such as most elements' outer s, or in no orbital, as between the atoms. Most metals' empty p shells aren't projected on, so their neighbours' counts and shares take in part of that weight.", "The empty d shell of Ca is projected on for the shares, and not for the counts.", "The d shells of Ca and Y are wide enough to take in part of the neighbours' states, so their weight in the filled states and at the Fermi level can be too high."], "values": {"filled_shells": {"Y 4d": {"electrons_per_atom": 2.0, "centre_eV": null, "lower_mark_eV": null, "upper_mark_eV": -0.4}, "S 3p": {"electrons_per_atom": 5.0, "centre_eV": -4.56, "lower_mark_eV": -5.7, "upper_mark_eV": -3.5}}, "states_at_the_fermi_level_per_eV_per_atom": 0.23, "mean_states_per_eV_per_atom_in_ranges_from_the_fermi_level": {"−1.5 to 0 eV": 0.089, "−0.3 to 0 eV": 0.21, "0 to 0.3 eV": 0.27, "0 to 1.5 eV": 0.39}, "shares_at_the_fermi_level_percent": {"Y 4d": 69, "Ca 3d": 16, "S 3p": 9, "the rest": 6}, "states_at_the_fermi_level_per_eV_per_atom_of_its_element": {"Ca 3d": 0.19, "Y 4d": 0.6, "S 3p": 0.038}}, "structure": {"cell": {"a": 11.141, "b": 11.172, "c": 7.875, "beta": 134.67}, "sites": [["Ca", "2a", 0, 0, 0], ["Ca", "4e", 0.25, 0.25, 0], ["Y", "2b", 0, 0.5, 0], ["Y", "2d", 0, 0.5, 0.5], ["Y", "4f", 0.25, 0.25, 0.5], ["S", "4g", 0, 0.2517, 0], ["S", "4h", 0, 0.2542, 0.5], ["S", "4i", 0.2548, 0, 0.5046], ["S", "4i", 0.2606, 0, 0.0136]], "relaxed_in": "r²SCAN", "starting_structure": "a calculated one from the Alexandria database"}, "ground_state": {"method": "r²SCAN", "program": "our DFT code", "energy_above_hull_meV_per_atom": 21, "magnetic_order": "none"}, "notes_on_the_results": {"notes": ["Part of Y 4d lies far down, among the s bands, which pull its lower mark down to −12.5 eV, and can pull its centre too, which comes out at −4.83 eV, so neither is given as a value.", "Within 1.5 eV of the Fermi level the density of states, per eV and atom and averaged over about 0.1 eV, is highest (0.63) at the upper end of that range. Unaveraged, it is under 0.002, as in a gap or a very light band, from about −2.79 to −1.04 eV."]}, "run_times": {"this_property": ["Our DFT code, r²SCAN single point with density of states, 2 runs (15 atoms, 252 k-points, 1,200-point k-mesh for the density of states): 59 to 61 s each on 16 vCPUs (AMD EPYC).", "Of these, the runs added for the analysis of the shells (methods run: r²SCAN) used 16 vCPU-minutes.", "Of these, the runs added for the analysis of the Fermi level (methods run: r²SCAN) used 16 vCPU-minutes.", "A calculation may also rest on runs that weren't added for it."]}}